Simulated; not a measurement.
{"formula": "Zr5In", "space_group": "Cmmm", "property": "relaxed structure and formation energy", "method": {"name": "r²SCAN", "program": "dft", "known_error": "On alloys and other crystals with few anions or none in our tests, it missed measured formation enthalpies by 0.05 eV per atom and volumes by 1.5% on average. Its competing phases and elements may have used any of our builds. Put on one zero, their energies agreed within 0.13 meV per atom in nine of ten, but about one magnetic run in fifty ended in another state."}, "notes": ["A learned potential took the relaxation's first steps, and DFT finished it. No distortion of lower symmetry was looked for, except any that an order of spins or orbitals brings, so the crystal may be unstable against one.", "The hull is built from a list of measured and predicted phases of these elements, in the same method. Most of those were relaxed by a learned potential and then loosely by DFT, which in a few left the potential's cell as it was.", "In our tests the cohesive energies of 22 transition metals missed by 0.4 eV per atom on average, and a compound carries its elements' errors in proportion.", "The states at the Fermi level are averaged over about 0.1 eV.", "A label such as Zr1 counts that element's sites, in the structure's order.", "The formation energy is relative to ω-Zr (lower in r²SCAN than its usual form) and tetragonal In.", "Our list of phases has no other structure of this formula, so none was compared."], "structure": {"cell": {"a": 4.475, "b": 13.737, "c": 4.446}, "sites": [["Zr", "2a", 0, 0, 0], ["Zr", "4i", 0, 0.3338, 0], ["Zr", "4j", 0, 0.1659, 0.5], ["In", "2c", 0.5, 0, 0.5]], "relaxed_in": "r²SCAN", "before_relaxation": {"source": "a calculated one from the Alexandria database", "space_group": "Cmmm", "cell": {"a": 4.469, "b": 13.729, "c": 4.46}, "sites": [["Zr", "2a", 0, 0, 0], ["Zr", "4i", 0, 0.3345, 0], ["Zr", "4j", 0, 0.1656, 0.5], ["In", "2c", 0.5, 0, 0.5]]}}, "values": {"formation_energy_eV_per_atom": -0.169, "energy_above_hull_meV_per_atom": 30, "cohesive_energy_eV_per_atom": 5.31, "band_gap_eV": 0.0, "states_at_fermi_level_per_eV_per_atom": 1.19, "unenhanced_sommerfeld_coefficient_mJ_per_K2_per_mol_of_atoms": 2.8, "density_g_per_cm3": 6.94, "volume_Å3_per_atom": 22.77, "magnetic_order": "none", "dimensions_of_bonding": 3, "is_polar": false, "nearest_neighbours_Å": {"Zr–In": 3.15, "Zr–Zr": 3.15}, "neighbours": {"Zr1": "4 In at 3.15 Å and 8 Zr (4 at 3.18 and 4 at 3.20 Å) [cuboctahedron]", "Zr2": "10 Zr (4 at 3.15, 4 at 3.20 and 2 at 3.21 Å) and 2 In at 3.19 Å [cuboctahedron]", "Zr3": "10 Zr at 3.15 to 3.22 Å and 2 In at 3.19 Å [cuboctahedron]", "In": "12 Zr (4 at 3.15 and 8 at 3.19 Å) [cuboctahedron]"}, "lowest_mixture_of_other_formulas": [{"formula": "Zr3In", "space_group": "Pm-3m", "share_of_atoms": 0.667, "formation_energy_eV_per_atom": -0.298, "structure_is_from": "the Materials Project"}, {"formula": "Zr", "share_of_atoms": 0.333}], "energy_above_that_mixture_meV_per_atom": 30}, "notes_on_the_results": {"notes": ["The relaxed crystal is itself among the listed phases, one from Alexandria.", "No lower state came from starting with parallel or opposed spins."]}, "run_times": {"relaxation_and_ground_state": ["The learned potential PET-MAD, first guess at the structure, which DFT may not use (6 atoms): 11 s on 4 vCPUs (AMD EPYC).", "r²SCAN single point, 16 runs (6 atoms): from 9 s (75 k-points, spin-polarised) to 28 s (240 k-points, spin-polarised, light settings) on 4 vCPUs (AMD EPYC), summing to 4.6 min.", "r²SCAN relaxation (6 atoms, 270 k-points, 6 steps): 20 s on 4 vCPUs (AMD EPYC).", "r²SCAN single point with band energies (6 atoms, 336 k-points, bands at 261 k-points): 8 s on 16 vCPUs (AMD EPYC).", "Together these used 23 vCPU-minutes."]}}